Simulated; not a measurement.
{"material": "amorphous As₄₀Ge₃₀Se₃₀", "nominal_atomic_percent": {"As": 40.0, "Ge": 30.0, "Se": 30.0}, "how_its_cells_were_made": "A learned potential (a NEP) cooled 6 melts of about 100 atoms (starting temperature 1200 K) at 0.7 K/ps, under 0.3 GPa, and another, PET-MAD, annealed them. VASP, in r²SCAN+rVV10 without spin, then relaxed each glass's atoms and volume at 0 K. The melts were cooled under a load, which was chosen to bring six trial glasses near their measured densities. So fast a quench leaves more disorder than a real glass has, and the composition may really crystallise or unmix.", "cell": "Number 6 of 6. One cell's values scatter about the glass's.", "atoms_in_the_cell": {"As": 40, "Ge": 30, "Se": 30}, "structure": {"method": "A learned potential's quench, last relaxed in r²SCAN+rVV10 by our DFT code.", "cubic_cell_side_angstrom": 14.111, "positions_angstrom": {"As": [[12.98, 3.48, 12.73], [12.33, 0.82, 10.39], [0.47, 6.66, 1.68], [0.72, 7.43, 4.03], [6.66, 9.65, 9.94], [1.91, 1.73, 4.29], [2.61, 8.08, 10.5], [4.62, 11.91, 12.19], [10.74, 5.89, 0.25], [10.87, 12.09, 13.95], [2.06, 7.95, 0.26], [9.09, 3.18, 6.15], [7.45, 4.85, 1.48], [2.73, 8.86, 4.24], [9.26, 8.7, 12.57], [12.55, 0.25, 3.13], [11.06, 5.06, 10.72], [0.59, 2.32, 7.67], [13.92, 10.91, 10.58], [13.21, 9.29, 3.59], [2.25, 10.52, 10.58], [0.79, 9.28, 7.22], [13.57, 3.25, 0.97], [1.47, 4.36, 1.84], [14.02, 14.07, 7.34], [5.71, 9.72, 12.23], [2.34, 13.46, 7.75], [9.92, 11.47, 10.24], [11.03, 2.73, 9.6], [9.62, 13.77, 7.22], [5.92, 12.81, 8.71], [6.13, 13.55, 11.06], [0.56, 3.79, 4.08], [9.71, 5.24, 2.42], [2.06, 13.86, 10.2], [9.08, 9.15, 10.2], [9.06, 12.51, 12.33], [13.12, 9.32, 8.91], [11.48, 7.98, 1.34], [8.61, 1.69, 8.13]], "Ge": [[6.25, 1.09, 7.95], [0.31, 7.51, 9.85], [13.78, 10.62, 5.53], [8.32, 12.13, 8.43], [4.02, 7.98, 8.48], [12.42, 2.69, 3.28], [4.2, 7.06, 5.05], [2.27, 10.98, 8.16], [4.56, 14.05, 4.54], [0.0, 0.85, 1.28], [8.46, 13.41, 5.06], [11.16, 8.44, 4.75], [12.4, 3.17, 7.65], [9.31, 13.12, 1.6], [11.96, 1.13, 12.83], [13.37, 9.41, 12.49], [5.27, 12.37, 0.42], [7.92, 1.67, 4.58], [0.2, 0.05, 4.87], [0.49, 1.68, 10.07], [10.67, 9.47, 7.07], [7.22, 2.57, 2.39], [7.79, 10.58, 13.13], [8.49, 6.38, 13.34], [11.22, 9.68, 13.65], [6.12, 6.41, 2.83], [5.36, 0.76, 0.37], [12.21, 5.57, 7.31], [3.59, 9.02, 1.9], [4.18, 0.89, 10.82]], "Se": [[9.64, 8.48, 2.81], [11.27, 2.14, 5.73], [4.34, 10.04, 7.33], [4.9, 1.89, 2.43], [6.17, 7.4, 9.35], [4.92, 2.57, 9.29], [3.55, 6.11, 7.1], [4.18, 5.2, 3.55], [10.22, 2.86, 2.3], [5.62, 7.99, 1.12], [8.29, 10.28, 6.94], [3.6, 11.48, 1.85], [0.27, 5.72, 8.32], [0.81, 9.98, 0.13], [8.74, 4.94, 11.39], [10.42, 6.22, 8.66], [7.33, 11.36, 1.28], [9.81, 12.01, 3.73], [11.9, 11.62, 6.52], [2.19, 0.71, 2.14], [6.29, 12.39, 4.83], [14.01, 13.89, 13.34], [1.31, 12.09, 4.54], [6.53, 7.59, 4.87], [13.52, 7.07, 12.03], [11.68, 6.03, 5.04], [7.62, 1.52, 0.23], [3.73, 1.73, 13.03], [0.99, 3.45, 11.58], [5.68, 1.89, 5.7]]}}, "density": {"method": "The volume that VASP's r²SCAN+rVV10 gave after the learned potential's quench.", "known_error": "It was about 4% under the measured density in 32 chalcogenide glasses and films.", "g_per_cm3": 4.46}, "thermal_conductivity": {"method": "Calculated by the harmonic theory of Allen and Feldman, in r²SCAN+rVV10 without spin, by our plane-wave PAW DFT code. That relaxed the cell's atoms again at its volume, to 0.003 eV/Å, and found its force constants by perturbation theory, at 300 eV and Γ. They were interpolated to 4×4×4 wavevectors, with the long-ranged forces of the Born charges. A mode's diffusivity sums its couplings to the others by the heat flux, and we gave that sum's delta function a Gaussian's standard deviation of 0.47 meV, which is four spacings of the lower half of the modes. The modes have Bose–Einstein statistics, and the structure is frozen at every temperature. Anharmonicity, the long free paths of sound waves, any electrons' heat and a film's interfaces are left out.", "known_error": "It usually reads low, and it failed its check on changes. For about 35 chalcogenide glasses and films at room temperature, it gave a median of about 0.75 of the measured value, and 0.6 to 1.15 for eight in ten. Most bulk selenides read about 0.7, as did Ge₂Sb₂Te₅, the best-measured film, while one laboratory's films and two Te-rich glasses mostly read high. It followed the changes among bulk Ge–Ga–Se glasses, but among like tellurides it did worse than assuming none. Other temperatures are unchecked, and many such glasses soften or crystallise below 600 K.", "at_300_k_w_per_m_k": 0.167, "along_x_y_and_z_at_300_k_w_per_m_k": [0.153, 0.142, 0.205], "by_temperature_w_per_m_k": {"100 K": 0.147, "150 K": 0.158, "200 K": 0.163, "250 K": 0.165, "300 K": 0.167, "400 K": 0.168, "500 K": 0.169, "600 K": 0.169}}, "dielectric_response": {"method": "Perturbation theory in r²SCAN+rVV10 by our DFT code, on one shifted k-point, with the ions' part from the harmonic modes at Γ. One soft mode can dominate that part in a cell.", "known_error": "These weren't checked against measurements, and defect levels in a quenched cell's gap can inflate them. In 99 chalcogenide cells the electronic constant was a median 6% above that of a method in VASP, and the static one 9%. In this cell, the program warned that the k-points may be too few for this response.", "electronic_dielectric_constant": 9.99, "static_dielectric_constant": 14.0, "mean_born_charges_e": {"As": -0.17, "Ge": 1.86, "Se": -1.64}}, "run_times": ["r²SCAN+rVV10 relaxation, perturbation theory with a field and Allen–Feldman sums in our DFT code (100 atoms): 1,041 s on 16 vCPUs (AMD EPYC)."]}